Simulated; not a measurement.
{"formula": "BaMgIn", "space_group": "Pnma", "property": "orbital make-up of the electronic states", "method": {"name": "r²SCAN, with Löwdin's projections of the states", "program": "our DFT code", "known_error": "In our tests on 61 crystals, our DFT code and VASP agreed within 0.05 eV on a centre and 1 point on a share nine times in ten, but another choice of orbitals often changes a share by 10 to 60% of itself, and typically moves a centre by 0.1 eV, or by 0.3 for an early metal's d and 0.7 for a metal's p."}, "notes": ["Our DFT code projects the states on free atoms' orbitals, made orthogonal by Löwdin's method, and our own script averages over energy, so counts and shares are approximate.", "A shell's centre is the mean energy of the middle 80% of its filled states, over all its element's atoms, and its marks are the means around their 10% and 90% points. Its count includes its share of the bonds, so a formally empty shell has one too.", "Energies are from the Fermi level, and states are counted down to −17 eV. A shell may have gaps between its marks, so its centre is a mean and needn't be a level. Weight in a distant band can pull a mark far out, and the centre too.", "Densities of states are of both spins, and are converged to about 5%, except beside narrow peaks and in dips. Those at the Fermi level are averaged over about 0.1 eV, so beside a steep edge they take in its tail.", "The rest of the states lies in shells that aren't named, such as most elements' outer s, or in no orbital, as between the atoms. Most metals' empty p shells aren't projected on, so their neighbours' counts and shares take in part of that weight.", "The empty d shell of Ba is projected on for the shares, and not for the counts.", "The d shell of Ba is wide enough to take in part of the neighbours' states, so its weight at the Fermi level can be too high.", "These states are calculated without spin–orbit coupling, which would split Ba 5p and In 5p."], "caution": "The crystal's structure or ground state is in some doubt; see the notes after the results.", "structure": {"cell": {"a": 8.736, "b": 5.265, "c": 8.732}, "sites": [["Ba", "4c", 0.0009, 0.25, 0.1912], ["Mg", "4c", 0.1618, 0.25, 0.5778], ["In", "4c", 0.3049, 0.25, 0.9012]], "relaxed_in": "r²SCAN", "starting_structure": "a calculated one from the Open Quantum Materials Database"}, "values": {"filled_shells": {"Ba 5p": {"electrons_per_atom": 6.0, "centre_eV": -13.91, "lower_mark_eV": -14.2, "upper_mark_eV": -13.8}, "In 5s": {"electrons_per_atom": 1.7, "centre_eV": -5.16, "lower_mark_eV": -6.0, "upper_mark_eV": -2.8}, "In 5p": {"electrons_per_atom": 3.5, "centre_eV": -1.11, "lower_mark_eV": -3.1, "upper_mark_eV": -0.1}}, "states_at_the_fermi_level_per_eV_per_atom": 0.97, "mean_states_per_eV_per_atom_in_ranges_from_the_fermi_level": {"−1.5 to 0 eV": 0.7, "−0.3 to 0 eV": 1.05, "0 to 0.3 eV": 0.64, "0 to 1.5 eV": 0.5}, "shares_at_the_fermi_level_percent": {"In 5p": 57, "Ba 5d": 34, "In 5s": 1, "the rest": 8}, "states_at_the_fermi_level_per_eV_per_atom_of_its_element": {"Ba 5d": 0.98, "In 5s": 0.031, "In 5p": 1.68}}, "ground_state": {"method": "r²SCAN", "program": "our DFT code", "energy_above_hull_meV_per_atom": 25, "magnetic_order": "none"}, "notes_on_the_results": {"notes": ["Within 1.5 eV of the Fermi level the density of states, per eV and atom and averaged over about 0.1 eV, is highest (1.12) at −0.10 eV. It stays above half of that from −1.03 to +0.18 eV. Within 1.5 eV of the Fermi level it is lowest (0.11) at +0.85 eV.", "The remaining notes are on the crystal's structure and ground state.", "The crystal lies 25 meV per atom above another structure of this formula, one from Alexandria in space group P4/nmm."]}, "run_times": {"this_property": ["Our DFT code, r²SCAN single point with density of states, 2 runs (12 atoms, 112 k-points, 832-point k-mesh for the density of states): 34 to 41 s each on 16 vCPUs (AMD EPYC).", "Of these, the runs added for the analysis of the shells (methods run: r²SCAN) used 9.1 vCPU-minutes.", "Of these, the runs added for the analysis of the Fermi level (methods run: r²SCAN) used 11 vCPU-minutes.", "A calculation may also rest on runs that weren't added for it."]}}